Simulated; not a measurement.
{"formula": "CoPtGe", "space_group": "P2_1/m", "property": "orbital make-up of the electronic states", "method": {"name": "r²SCAN, with Löwdin's projections of the states", "program": "our DFT code", "known_error": "In our tests on 61 crystals, our DFT code and VASP agreed within 0.05 eV on a centre and 1 point on a share nine times in ten, but another choice of orbitals often changes a share by 10 to 60% of itself, and typically moves a centre by 0.1 eV, or by 0.3 for an early metal's d and 0.7 for a metal's p."}, "notes": ["Our DFT code projects the states on free atoms' orbitals, made orthogonal by Löwdin's method, and our own script averages over energy, so counts and shares are approximate.", "A shell's centre is the mean energy of the middle 80% of its filled states, over all its element's atoms, and its marks are the means around their 10% and 90% points. Its count includes its share of the bonds, so a formally empty shell has one too.", "Energies are from the Fermi level, and states are counted down to −12 eV, or −17 for Ge 4s and Ge 4p. A shell may have gaps between its marks, so its centre is a mean and needn't be a level. Weight in a distant band can pull a mark far out, and the centre too.", "Densities of states are of both spins, and are converged to about 5%, except beside narrow peaks and in dips. Those at the Fermi level are averaged over about 0.1 eV, so beside a steep edge they take in its tail.", "The rest of the states lies in shells that aren't named, such as most elements' outer s, or in no orbital, as between the atoms. Most metals' empty p shells aren't projected on, so their neighbours' counts and shares take in part of that weight.", "These states are calculated without spin–orbit coupling, which would split Pt 5d.", "The remaining notes are on the crystal's structure and ground state.", "r²SCAN puts the magnetic metals Cr, Fe and Co too low in energy beside many of their compounds, so one that has been made can seem unstable, most of all where that element is among its competing phases.", "r²SCAN can give a metal moments that are too large, or that the real one lacks, and can choose the wrong order."], "caution": "The crystal's structure or ground state is in some doubt; see the notes after the results.", "values": {"filled_shells": {"Co 3d": {"electrons_per_atom": 7.8, "centre_eV": -2.28, "lower_mark_eV": -4.6, "upper_mark_eV": -0.6}, "Pt 5d": {"electrons_per_atom": 9.0, "centre_eV": -3.83, "lower_mark_eV": -6.1, "upper_mark_eV": -1.6}, "Ge 4s": {"electrons_per_atom": 1.5, "centre_eV": -9.69, "lower_mark_eV": -11.6, "upper_mark_eV": -3.2}, "Ge 4p": {"electrons_per_atom": 2.9, "centre_eV": -4.63, "lower_mark_eV": -7.4, "upper_mark_eV": -1.1}}, "states_at_the_fermi_level_per_eV_per_atom": 0.46, "mean_states_per_eV_per_atom_in_ranges_from_the_fermi_level": {"−1.5 to 0 eV": 0.83, "−0.3 to 0 eV": 0.55, "0 to 0.3 eV": 0.37, "0 to 1.5 eV": 0.51}, "shares_at_the_fermi_level_percent": {"Co 3d": 58, "Ge 4p": 16, "Pt 5d": 15, "Ge 4s": 3, "the rest": 8}, "states_at_the_fermi_level_per_eV_per_atom_of_its_element": {"Co 3d": 0.8, "Pt 5d": 0.22, "Ge 4s": 0.037, "Ge 4p": 0.22}}, "structure": {"cell": {"a": 3.854, "b": 3.648, "c": 5.986, "beta": 99.98}, "sites": [["Co", "2e", 0.2282, 0.25, 0.4995], ["Pt", "2e", 0.8129, 0.25, 0.8403], ["Ge", "2e", 0.6615, 0.25, 0.2273]], "relaxed_in": "r²SCAN", "starting_structure": "a calculated one from the Alexandria database"}, "ground_state": {"method": "r²SCAN", "program": "our DFT code", "energy_above_hull_meV_per_atom": 117, "magnetic_order": "ferromagnetic", "kind_of_order_is_decided_in_this_method": false}, "notes_on_the_results": {"notes": ["Within 1.5 eV of the Fermi level the density of states, per eV and atom and averaged over about 0.1 eV, is highest (1.16) at the lower end of that range. Within 1.5 eV of the Fermi level it is lowest (0.32) at +0.20 eV.", "The remaining notes are on the crystal's structure and ground state.", "The magnetic order is undecided, since the lowest states are too close to rank with confidence."]}, "run_times": {"this_property": ["Our DFT code, r²SCAN single point with density of states (6 atoms, 540 k-points, 3,366-point k-mesh for the density of states, spin-polarised): 62 s on 16 vCPUs (AMD EPYC)."]}}